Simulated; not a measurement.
{"formula": "CsSCN", "space_group": "Pnma", "property": "relaxed structure and ground state", "method": {"name": "r²SCANh", "program": "dft", "in_general": "The crystal is relaxed with density functional theory in a plane-wave PAW code, using r²SCANh, a hybrid of r²SCAN with a tenth of exact exchange, with spin. DFT starts from a learned potential's guess (PET-MAD or PET-OMat) where that lies near the starting structure, and from the starting structure too where the guess goes far. A few collinear magnetic orders are tried wherever a moment survives, and the relaxation keeps the starting symmetry unless such an order lowers it. All this is at 0 K, for perfectly ordered crystals, without zero-point energy, spin–orbit coupling, a Hubbard U or long-range dispersion forces. Here r²SCAN relaxes each crystal first and searches its magnetic orders. r²SCANh then relaxes it again on a coarser k-mesh, and its energy is corrected to the usual mesh by the change that r²SCAN shows between the two. That leaves an error of about 2 meV per atom in an insulator, and up to 20 in a metal. Where both functionals give a crystal no moments and a gap of over 0.15 eV, and r²SCAN shows that the coarser mesh displaces its structure, that is corrected in the same way."}, "structure": {"cell": {"a": 8.047, "b": 6.312, "c": 8.407}, "sites": [["Cs", "4c", 0.1769, 0.25, 0.1078], ["C", "4c", 0.1746, 0.25, 0.5597], ["N", "4c", 0.2872, 0.25, 0.4709], ["S", "4c", 0.0214, 0.25, 0.6868]], "relaxed_in": "r²SCANh", "starting_structure": "a calculated one from the Materials Project", "before_relaxation": {"space_group": "Pnma", "cell": {"a": 8.129, "b": 6.44, "c": 8.51}, "sites": [["Cs", "4c", 0.1805, 0.25, 0.1048], ["C", "4c", 0.1735, 0.25, 0.5589], ["N", "4c", 0.285, 0.25, 0.4678], ["S", "4c", 0.0241, 0.25, 0.6874]]}}, "values": {"volume_Å3_per_atom": 26.69, "density_g_per_cm3": 2.97, "formation_energy_eV_per_atom": -0.558, "band_gap_eV": 5.47, "least_direct_gap_eV": 5.47, "magnetic_order": "none"}, "notes_on_the_results": {"notes": ["Relaxed CsSCN: space group Pnma, 16 atoms in the primitive cell, 26.69 Å³ per atom, 2.97 g/cm³", "Neighbours: Cs has 4 N (1 at 3.18, 1 at 3.20 and 2 at 3.37 Å), 3 C (2 at 3.40 and 1 at 3.80 Å) and 6 S at 3.72 to 4.04 Å [2 more C at 4.24 to 4.28 Å]. C has 1 N at 1.17 Å, 1 S at 1.63 Å (N–C–S 179°) and 2 Cs at 3.40 Å. N has 1 C at 1.17 Å and 4 Cs (1 at 3.18, 1 at 3.20 and 2 at 3.37 Å). S has 1 C at 1.63 Å and 6 Cs at 3.72 to 4.04 Å.", "Formation energy: −0.558 eV per atom, from bcc Cs (space group Im-3m), graphite (space group P6_3/mmc), N₂ molecules and orthorhombic S₈ (space group Fddd).", "Magnetism: no moments.", "r²SCAN had relaxed the crystal to 26.71 Å³ per atom.", "Band gap (r²SCANh): 5.47 eV, direct, at a point near k = (0.01, 0.25, 0.5). The valence bands are as high at the zone-boundary point k = (0, 0.5, 0.5), to within 0.01 eV. On this structure r²SCAN's gap is 4.79 eV, and direct. Here k is in the reciprocal axes of the conventional cell."]}, "run_times": {"this_calculation": ["r²SCAN single point, 4 runs (16 atoms): from 7 s (8 k-points) to 16 s (24 k-points, spin-polarised) on 4 vCPUs (Intel Xeon), summing to 49 s.", "r²SCAN relaxation (16 atoms, 24 k-points, 5 steps): 12 s on 4 vCPUs (Intel Xeon).", "r²SCANh relaxation (16 atoms, 8 k-points, 6 steps): 23 s on 16 vCPUs (AMD EPYC).", "r²SCAN single point with band energies, 2 runs (16 atoms, 24 k-points): 4 s (bands at 36 k-points) and 6 s (bands at 58 k-points) on 16 vCPUs (AMD EPYC).", "r²SCAN single point with band energies (16 atoms, 24 k-points, bands at 20 k-points): 10 s on 4 vCPUs (Intel Xeon).", "r²SCANh single point with band energies (16 atoms, 3×3×3 k-mesh, bands at 2 k-points): 15 s on 16 vCPUs (AMD EPYC).", "Together these used 18 vCPU-minutes."]}}